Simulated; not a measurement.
{"material": "I4/m Nb₅Te₄(100) on Fd-3m TiW(110) [bcc (110)]", "family": "joints between two conductors", "design": {"substrate": "TiW", "film": "Nb5Te4", "fit": 1}, "method": "One abrupt interface between two stoichiometric slabs in vacuum, at 0 K, with the film strained to the substrate. Indices are on the axes of each space group's standard setting. Each crystal was relaxed beforehand in r²SCAN+rVV10 in VASP. The learned potential PET-MAD ranked its faces and endings, and with D3 chose the arrangement, and but for magnetic metals and some other magnets set the film's thinning and inner displacements and each slab's far face, which DFT holds as they are. r²SCAN+rVV10 in our DFT code (PAW, 480 eV, dipole correction) relaxed up to 6 Å on each side of the interface, and the same atoms of each slab alone, for up to three pairs of endings. The values are those of the pair with the highest work of separation less the cost of its two cuts, which is the potential's less what the bare slabs gain in DFT.", "check_against_measurements": {"summary": "The works were compared with published values for 30 pairs. The 6 pairs of solid elements, whose values rest on estimated surface energies, were 0.27 J/m² off (root mean square), but the 24 of a metal on a carbide, nitride or boride, mostly measured as liquid drops and then raised by 28% (the median by which the solid metals' calculated surface energies exceed their liquids' measured surface tensions), were 1.3 J/m² too high on average, and their differences hardly beat predicting none (1.15 against 1.26 J/m²). The work functions of 41 faces, nearly all of elements, were 0.31 eV off, and 0.11 eV too low on average. Works between other compounds, and the distance, are unchecked. About a fifth of the library was added after this comparison: most of its magnets, ordered alloys and semimetals, every crystal of over 24 atoms, and those with Pr, Nd or a noble gas.", "properties": {"work of separation": {"bar": "missed, with an error in a change of 1.18 J/m², against a bar of 0.45 and 1.44 for predicting no change", "least_change_taken_as_resolved": "1.45 J/m²"}, "contact potential": {"bar": "missed, with an error in a change of 0.41 eV, against a bar of 0.30 and 0.82 for predicting no change", "least_change_taken_as_resolved": "0.45 eV"}}}, "warnings": ["TiW is a small ordered cell, which stands for a crystal whose mixed atoms are usually disordered.", "Nothing tests how far the two crystals would react in time, or whether this interface could be grown. Other faces, endings or oxygen contents can give very different values."], "substrate": {"formula": "TiW", "space_group": "Fd-3m", "lattice_lengths_A": [6.341, 6.341, 6.341], "face": "(110)", "cells_in_the_ending": 1, "outer_planes_before_relaxing": "Ti₂W₂, Ti₂W₂ at 2.2 Å", "on_the_relaxed_bare_face": "each element's outermost atom lies at a depth of 0.0 Å for Ti and 0.2 Å for W", "bare_work_function_eV": 4.6}, "film": {"formula": "Nb5Te4", "space_group": "I4/m", "lattice_lengths_A": [10.336, 10.336, 3.685], "face": "(100)", "cells_in_the_ending": 1, "outer_planes_before_relaxing": "Te, Nb at 1.0 Å, Nb at 1.7 Å, Te at 2.3 Å", "on_the_relaxed_bare_face": "each element's outermost atom lies at a depth of 0.0 Å for Te and 1.5 Å for Nb", "note": "The lattice lengths are the unstrained crystal's, and the bare levels the strained film's.", "bare_work_function_eV": 4.07}, "fit": "3 cells of Nb₅Te₄(100) on 4 of TiW(110), with [001] along [1-1-1], in 113.7 Å² and 177 atoms; the film is strained by +0.2% and −0.6% in the plane and −0.1% along its normal", "values": {"work_of_separation_J_per_m2": 1.3, "shortest_distance_across_A": 2.66, "contact_potential_eV": -0.53}, "standard_errors": {}, "definitions": {"work_of_separation_J_per_m2": "The energy to part the interface into two relaxed slabs, with the film still strained.", "shortest_distance_across_A": "The shortest distance between an atom of the substrate and one of the film.", "contact_potential_eV": "The film's work function less the substrate's, on the bare faces that join."}, "search": ["the learned potential PET-MAD, with D3's dispersion, relaxed 32 placings, and has a work of separation of 1.58 J/m² for this one", "TiW ends, before relaxing and in one cell of its face, in Ti₂W₂, Ti₂W₂ at 2.2 Å", "Nb₅Te₄ ends, before relaxing and in one cell of its face, in Te, Nb at 1.0 Å, Nb at 1.7 Å, Te at 2.3 Å", "TiW's indices are on its ordered cell's axes, and its (110) is the (110) face of its parent bcc"], "other_endings": [], "bonding": "shortest distance across 2.66 Å (Te–Ti, the film's atom first); contacts within 1.17 times their covalent radii and 0.7 Å of both atoms' shortest: Te–Ti 7.0 per nm² at 2.66–3.41 Å, Te–W 3.5 per nm² at 2.68–2.79 Å, Nb–Ti 3.5 per nm² at 2.78–2.99 Å, Nb–W 4.4 per nm² at 3.00–3.28 Å", "structure": {"cell_A": [[8.968, 6.341, 0.0], [-8.968, 6.341, 0.0], [0.0, 0.0, 43.2]], "symbols": "Ti Ti W W Ti Ti W W Ti Ti W W Ti Ti W W Ti Ti W W Ti Ti W W Ti Ti W W Ti Ti W W Ti Ti W W Ti Ti W W Ti Ti W W Ti Ti W W Ti Ti W W Ti Ti W W Ti Ti W W Ti Ti W W Ti Ti W W Ti Ti W W Ti Ti W W Ti Ti W W Ti Ti W W Ti Ti W W Ti Ti W W Ti Ti W W Te Nb Nb Te Nb Te Nb Nb Te Te Nb Nb Te Nb Te Nb Nb Te Te Nb Nb Te Nb Te Nb Nb Te Te Nb Nb Te Nb Te Nb Nb Te Te Nb Nb Te Nb Te Nb Nb Te Te Nb Nb Te Nb Te Nb Nb Te Te Nb Nb Te Nb Te Nb Nb Te Te Nb Nb Te Nb Te Nb Nb Te Te Nb Nb Te Nb Te Nb Nb Te", "substrate_atoms": 96, "positions_from_the_learned_potential_A": [[4.48, 4.78, 6.81], [-2.24, 9.49, 6.8], [-2.24, 6.34, 6.98], [-4.48, 7.92, 6.99], [-2.24, 7.93, 9.09], [-4.48, 6.34, 9.09], [4.48, 3.18, 9.05], [-2.24, 11.09, 9.05], [4.48, 4.76, 11.31], [-2.24, 9.51, 11.31], [-2.24, 6.34, 11.31], [-4.48, 7.93, 11.31], [-2.24, 7.9, 13.54], [-4.49, 6.33, 13.56], [-4.49, 9.51, 13.53], [6.73, 4.77, 13.51], [4.47, 4.82, 15.73], [-2.24, 9.49, 15.68], [-2.23, 6.32, 15.8], [-4.49, 7.91, 15.79], [-2.14, 7.96, 17.89], [-4.43, 6.35, 18.13], [4.44, 3.27, 17.91], [6.59, 4.77, 17.68], [0.0, 4.78, 6.81], [2.24, 3.15, 6.8], [-6.72, 6.34, 6.98], [-0.0, 1.57, 6.99], [2.24, 1.59, 9.09], [-0.0, 12.68, 9.09], [-0.0, 3.18, 9.05], [2.24, 4.75, 9.05], [0.0, 4.76, 11.31], [2.24, 3.17, 11.31], [-6.73, 6.34, 11.31], [0.0, 1.59, 11.31], [2.24, 1.59, 13.55], [-8.95, 6.35, 13.54], [0.01, 3.19, 13.57], [2.25, 4.77, 13.56], [0.01, 4.76, 15.88], [2.25, 3.23, 15.77], [-6.72, 6.35, 15.76], [0.02, 1.63, 15.81], [2.19, 1.75, 17.9], [0.01, 12.67, 17.91], [0.02, 3.22, 18.13], [2.27, 4.81, 18.1], [0.0, 11.12, 6.81], [2.24, 9.49, 6.8], [2.24, 6.34, 6.98], [-0.0, 7.92, 6.99], [2.24, 7.93, 9.09], [-0.0, 6.34, 9.09], [-0.0, 9.52, 9.05], [2.24, 11.09, 9.05], [-0.0, 11.1, 11.31], [2.24, 9.51, 11.31], [2.24, 6.34, 11.31], [0.0, 7.93, 11.31], [2.24, 7.91, 13.56], [0.0, 6.33, 13.57], [0.0, 9.5, 13.53], [-6.72, 4.76, 13.53], [0.01, 11.09, 15.75], [2.25, 9.47, 15.74], [2.24, 6.35, 15.86], [0.02, 7.89, 15.81], [2.25, 7.95, 18.16], [0.02, 6.32, 18.19], [0.05, 9.47, 17.92], [2.28, 10.96, 17.84], [-4.48, 4.78, 6.81], [-2.24, 3.15, 6.8], [6.73, 6.34, 6.98], [4.48, 7.92, 6.99], [-2.24, 1.59, 9.09], [4.48, 6.34, 9.09], [-4.49, 3.18, 9.05], [-2.24, 4.75, 9.05], [-4.48, 4.76, 11.31], [-2.24, 3.17, 11.31], [6.73, 6.34, 11.31], [4.48, 7.93, 11.31], [-2.22, 1.61, 13.56], [4.49, 6.37, 13.54], [-4.48, 3.17, 13.54], [-2.24, 4.76, 13.55], [-4.48, 4.76, 15.8], [-2.23, 3.17, 15.83], [6.73, 6.41, 15.73], [4.48, 7.94, 15.81], [-2.21, 1.62, 18.26], [4.48, 6.38, 18.07], [-4.47, 3.18, 17.89], [-2.18, 4.72, 17.89], [4.22, 3.63, 36.4], [0.69, 11.79, 34.82], [5.23, 5.36, 34.28], [0.33, 9.13, 33.75], [-1.28, 11.42, 32.82], [2.98, 5.38, 32.5], [1.33, 10.89, 31.72], [5.43, 5.09, 31.04], [2.83, 8.73, 30.83], [-0.94, 10.93, 30.0], [2.41, 6.17, 29.78], [-5.4, 4.5, 29.08], [4.89, 5.83, 28.44], [3.19, 8.25, 27.83], [1.48, 10.65, 27.21], [2.8, 5.65, 26.57], [-5.0, 3.97, 25.87], [4.37, 3.45, 25.56], [3.56, 7.73, 24.85], [0.92, 11.39, 24.4], [4.97, 5.61, 23.82], [0.68, 8.68, 23.15], [1.49, 1.07, 22.61], [5.88, 7.55, 21.21], [1.12, 11.0, 21.75], [5.08, 4.8, 20.4], [-6.76, 6.39, 19.9], [1.23, 1.52, 36.4], [-2.3, 9.68, 34.82], [2.25, 3.25, 34.28], [-2.66, 7.02, 33.75], [-4.27, 9.3, 32.82], [-0.01, 3.26, 32.5], [-1.66, 8.77, 31.72], [2.44, 2.98, 31.04], [-0.16, 6.61, 30.83], [-3.92, 8.82, 30.0], [-0.58, 4.05, 29.78], [0.58, 8.72, 29.08], [1.9, 3.72, 28.44], [0.2, 6.13, 27.83], [-1.51, 8.53, 27.21], [-0.19, 3.53, 26.57], [0.98, 8.2, 25.87], [1.26, 1.37, 25.51], [0.55, 5.63, 24.86], [-1.89, 9.44, 24.43], [2.07, 3.57, 23.84], [-2.52, 6.87, 23.22], [7.49, 5.4, 22.6], [2.83, 5.55, 21.84], [-1.59, 9.1, 21.74], [2.44, 3.0, 20.51], [-1.02, 11.13, 19.93], [7.21, 5.74, 36.4], [-5.29, 7.56, 34.82], [-0.74, 1.14, 34.28], [-5.65, 4.9, 33.75], [-7.26, 7.19, 32.82], [5.97, 7.49, 32.5], [-4.65, 6.66, 31.72], [-0.55, 0.86, 31.04], [-3.15, 4.5, 30.83], [-6.91, 6.7, 30.0], [5.4, 8.28, 29.78], [-2.41, 6.61, 29.08], [-1.09, 1.61, 28.44], [-2.79, 4.02, 27.83], [-4.5, 6.42, 27.21], [5.79, 7.76, 26.57], [-2.01, 6.09, 25.87], [7.3, 5.67, 25.48], [-2.45, 3.55, 24.83], [-5.16, 7.12, 24.51], [-0.97, 1.53, 23.76], [-5.45, 4.45, 23.18], [-4.34, 9.43, 22.67], [-0.09, 3.58, 21.85], [-4.95, 6.74, 21.88], [-0.31, 1.21, 20.42], [-3.65, 8.29, 20.09]], "relaxed_positions_A": [[4.48, 4.78, 6.81], [-2.24, 9.49, 6.8], [-2.24, 6.34, 6.98], [-4.48, 7.92, 6.99], [-2.24, 7.93, 9.09], [-4.48, 6.34, 9.09], [4.48, 3.18, 9.05], [-2.24, 11.09, 9.05], [4.48, 4.76, 11.31], [-2.24, 9.51, 11.31], [-2.24, 6.34, 11.31], [-4.48, 7.93, 11.31], [-2.24, 7.91, 13.57], [-4.48, 6.36, 13.57], [-4.48, 9.51, 13.56], [6.72, 4.76, 13.53], [4.45, 4.8, 15.8], [-2.26, 9.52, 15.76], [-2.23, 6.33, 15.8], [-4.5, 7.93, 15.82], [-2.16, 8.0, 17.95], [-4.44, 6.33, 18.11], [4.37, 3.25, 18.01], [6.53, 4.8, 17.8], [0.0, 4.78, 6.81], [2.24, 3.15, 6.8], [-6.72, 6.34, 6.98], [-0.0, 1.57, 6.99], [2.24, 1.59, 9.09], [-0.0, 12.68, 9.09], [-0.0, 3.18, 9.05], [2.24, 4.75, 9.05], [0.0, 4.76, 11.31], [2.24, 3.17, 11.31], [-6.73, 6.34, 11.31], [0.0, 1.59, 11.31], [2.24, 1.59, 13.56], [-8.97, 6.35, 13.54], [-0.0, 3.18, 13.56], [2.24, 4.76, 13.57], [0.01, 4.74, 15.88], [2.24, 3.24, 15.78], [-6.71, 6.36, 15.75], [-0.0, 1.61, 15.81], [2.11, 1.74, 17.92], [-0.02, 12.6, 17.95], [-0.03, 3.19, 18.1], [2.23, 4.79, 18.03], [0.0, 11.12, 6.81], [2.24, 9.49, 6.8], [2.24, 6.34, 6.98], [-0.0, 7.92, 6.99], [2.24, 7.93, 9.09], [-0.0, 6.34, 9.09], [-0.0, 9.52, 9.05], [2.24, 11.09, 9.05], [0.0, 11.1, 11.31], [2.24, 9.51, 11.31], [2.24, 6.34, 11.31], [0.0, 7.93, 11.31], [2.25, 7.91, 13.55], [0.0, 6.34, 13.58], [0.0, 9.51, 13.53], [-6.72, 4.77, 13.53], [0.01, 11.11, 15.76], [2.27, 9.46, 15.72], [2.24, 6.35, 15.84], [0.03, 7.9, 15.78], [2.27, 7.97, 18.1], [0.02, 6.36, 18.14], [0.11, 9.47, 17.83], [2.34, 10.97, 17.8], [-4.48, 4.78, 6.81], [-2.24, 3.15, 6.8], [6.73, 6.34, 6.98], [4.48, 7.92, 6.99], [-2.24, 1.59, 9.09], [4.48, 6.34, 9.09], [-4.49, 3.18, 9.05], [-2.24, 4.75, 9.05], [-4.48, 4.76, 11.31], [-2.24, 3.17, 11.31], [6.73, 6.34, 11.31], [4.48, 7.93, 11.31], [-2.22, 1.59, 13.59], [4.49, 6.35, 13.57], [-4.47, 3.17, 13.53], [-2.24, 4.76, 13.55], [-4.45, 4.77, 15.78], [-2.23, 3.15, 15.83], [6.7, 6.38, 15.77], [4.49, 7.92, 15.81], [-2.25, 1.61, 18.26], [4.45, 6.36, 18.2], [-4.44, 3.2, 17.87], [-2.19, 4.7, 17.86], [4.16, 3.61, 36.52], [0.63, 11.77, 34.94], [5.17, 5.35, 34.41], [0.27, 9.11, 33.87], [-1.34, 11.4, 32.95], [2.92, 5.36, 32.62], [1.27, 10.87, 31.84], [5.37, 5.07, 31.16], [2.77, 8.71, 30.95], [-1.0, 10.91, 30.12], [2.35, 6.15, 29.9], [-5.46, 4.48, 29.2], [4.83, 5.82, 28.56], [3.13, 8.23, 27.95], [1.42, 10.63, 27.34], [2.74, 5.63, 26.7], [-5.06, 3.96, 25.99], [4.27, 3.44, 25.65], [3.54, 7.64, 24.94], [0.91, 11.39, 24.53], [5.0, 5.51, 23.81], [0.56, 8.71, 23.28], [1.46, 1.03, 22.72], [5.83, 7.46, 21.13], [1.15, 11.07, 21.95], [5.25, 4.64, 20.52], [-6.78, 6.31, 19.9], [1.17, 1.5, 36.52], [-2.36, 9.66, 34.94], [2.18, 3.23, 34.41], [-2.72, 7.0, 33.87], [-4.33, 9.29, 32.95], [-0.07, 3.24, 32.62], [-1.72, 8.76, 31.84], [2.38, 2.96, 31.16], [-0.22, 6.6, 30.95], [-3.99, 8.8, 30.12], [-0.64, 4.04, 29.9], [0.52, 8.71, 29.2], [1.84, 3.7, 28.56], [0.14, 6.11, 27.95], [-1.57, 8.51, 27.34], [-0.25, 3.51, 26.7], [0.92, 8.18, 25.99], [1.23, 1.37, 25.65], [0.5, 5.6, 24.96], [-2.01, 9.41, 24.62], [1.96, 3.52, 23.94], [-2.59, 6.85, 23.36], [7.56, 5.48, 22.68], [2.86, 5.38, 21.8], [-1.8, 9.21, 21.97], [2.54, 2.77, 20.59], [-0.9, 10.93, 19.98], [7.15, 5.73, 36.52], [-5.35, 7.55, 34.94], [-0.8, 1.12, 34.41], [-5.71, 4.88, 33.87], [-7.32, 7.17, 32.95], [5.91, 7.47, 32.62], [-4.71, 6.64, 31.84], [-0.61, 0.84, 31.16], [-3.21, 4.48, 30.95], [-6.97, 6.68, 30.12], [5.34, 8.26, 29.9], [-2.47, 6.59, 29.2], [-1.15, 1.59, 28.56], [-2.85, 4.0, 27.95], [-4.56, 6.4, 27.34], [5.73, 7.74, 26.7], [-2.07, 6.07, 25.99], [7.24, 5.68, 25.56], [-2.49, 3.52, 24.95], [-5.2, 7.05, 24.63], [-0.96, 1.55, 23.89], [-5.42, 4.29, 23.26], [-4.54, 9.29, 22.78], [-0.11, 3.5, 21.83], [-5.04, 6.62, 21.99], [-0.34, 1.11, 20.44], [-3.65, 8.14, 20.19]], "largest_force_eV_per_A": 0.071}, "run_times": ["structure search with the learned potential PET-MAD and D3 (177 atoms): 316 s on 16 vCPUs (AMD EPYC).", "r²SCAN+rVV10 relaxation of a slab in our DFT code, 3 runs (81 to 177 atoms): 202 to 2,507 s each on 16 vCPUs (Intel Xeon).", "r²SCAN+rVV10 single point of a slab in our DFT code (177 atoms): 483 s on 60 vCPUs (Intel Xeon).", "r²SCAN+rVV10 single point of a slab in our DFT code, 2 runs (81 to 96 atoms): 198 to 243 s each on 16 vCPUs (Intel Xeon)."]}